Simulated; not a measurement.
{"step": "CH2* → CH* + H*", "face": "Al₃Ti(110)", "about": "Part of a network of reactions for the thermal atomic layer deposition of Al3Ti on itself. The slab was cut from the crystal at rev-vdW-DF2's lattice (a = 3.833, c = 8.610 Å), and is 8.1 Å thick, with its lowest 57% of atoms held and Al outermost. In rev-vdW-DF2 it had the lowest surface energy of 23 endings of 9 low-index faces that aren't polar, each in its smallest cell, at chemical potentials midway between those of the film's equilibria with its two neighbouring solids. In rev-vdW-DF2's tests of this slab with Cl, CO and an adatom, a finer k-mesh than the energies' moved an energy of adsorption by up to 0.03 eV (1.9%), a wider cell (where the site was the same) by 0.007 eV (0.5%), and more held layers by 0.07 eV (4.5%), where the percentages are of those energies' mean size.", "method": "Plane-wave PAW DFT in our DFT code. rev-vdW-DF2 made the structures and vibrations, from starts that learned potentials proposed, and r²SCAN+rVV10, optB88-vdW and RPBE are single points on those structures. optB88-vdW is close kin to rev-vdW-DF2, so their agreement shows little, and RPBE has no dispersion, so it binds large fragments too weakly. A star marks what is adsorbed. Each fragment is alone in its cell on a clean face, where a film that grows is crowded and rough. Energies are electronic, with no zero-point energy unless they say so. The slab is Al66Ti18, with its lowest 48 atoms held, in a cell of 1.40 nm² by 22.5 Å, with a dipole correction. Its k-mesh is 2×2 shifted for structures and 3×3 shifted for energies, which are extrapolated from a Gaussian smearing of 0.2 eV. Each energy had a search for lower electronic states. rev-vdW-DF2's also tested for a magnet, and the other methods have spin only where it found one. Wavenumbers are with the slab held still, so by the reduced mass the stretch of a bond to one of its atoms is too low, by up to about half where that atom is much the lighter. Reactants and products are each at their lowest found, and apart, from runs that aren't among those timed here. Atoms count as bonded within 1.22 times the sum of their covalent radii plus 0.1 Å, and hollows of different stacking aren't told apart.", "search": "The learned potential PET-MAD began 18 scans and 40 guesses with the bonds half made, and refined the lowest, which it also tried at 24 other places. Another learned potential climbed from 32 copies of the lowest tops. DFT tried 1 of the lowest paths, and a lower one may exist. Moves between sites and conformers are taken to be faster than the step. One calculator jumped between all these structures, which is the likely cause of any warning on its trajectory's energy.", "known_errors": ["Against 15 barriers of small molecules on Ru, Rh, Ir and NiAl, derived from measurements (three are those of functionals that match molecular beams, one of them RPBE), the mean absolute error was 0.41 eV (46% of the mean size) in rev-vdW-DF2, 0.50 (55%) in r²SCAN+rVV10, 0.35 (39%) in optB88-vdW and 0.16 (18%) in RPBE. On average rev-vdW-DF2 put the 7 from the gas 0.56 eV (77%) too low, the 5 splittings on the surface 0.29 eV (31%) too low and the 3 recombinations 0.28 eV (22%) too high. In rev-vdW-DF2, 29 differences between them of over 0.2 eV (0.87 on average) were 58% off, and 86% had the right sign. So rev-vdW-DF2 missed our pass mark (0.2 eV and 25%, with differences under 50% off and 85% right in sign). RPBE met it. Trends between faces are barely tested. No measured case had a halogen, a precursor or a large ligand, or was on Mo or a silicide.", "A random 162 steps were searched again on PET-MAD alone, about three times as hard and from another seed. In rev-vdW-DF2 its top was over 0.1 eV lower (about 14% of a typical barrier) in 24, and that much higher in 11. Only 10 of the lower ones were converged saddles that lead to the products, and those were at most 0.5 eV lower.", "As a test of the program alone, VASP made r²SCAN+rVV10 single points on the same structures for 1099 steps of smaller fragments without spin. Its barriers differed from our DFT code's by a mean 0.004 eV (0.6% of their mean size), and by at most 0.03."], "outcome": "The top is a saddle that was converged on DFT's forces, with a negative curvature along its mode. DFT relaxations from its two sides gave the structures before and after it. Those could stop at 0.05 eV/Å, so either may be a shelf and no true minimum.", "top_above_the_reactants_eV": {"rev-vdW-DF2": 0.62, "r²SCAN+rVV10": 0.68, "optB88-vdW": 0.65, "RPBE": 0.71, "range": "0.09 eV, 14% of their mean size (0.06 eV without RPBE)"}, "reaction_energy_eV": {"rev-vdW-DF2": 0.23, "r²SCAN+rVV10": 0.24, "optB88-vdW": 0.27, "RPBE": 0.42, "range": "0.19 eV, 66% of their mean size (0.04 eV without RPBE)", "signs": "agree"}, "rates": {"about": "By transition-state theory, at kT/h over the highest in free energy of the top and the two sides, with no tunnelling, diffusion or count of equivalent paths. Where two fragments meet, a constant is per site, and is to be multiplied by both coverages. The adsorbate's atoms vibrate harmonically on a rigid slab, with imaginary modes and those under 50 cm⁻¹ raised to that, which understates the entropy of what is loosely bound.", "°C": [200, 300, 400], "forward": {"rev-vdW-DF2_zero_point_change_to_the_top_eV": -0.13, "rev-vdW-DF2_prefactor_over_the_top_at_300_°C_per_s": "6.4e+12", "log10_rate_constant_per_s": {"rev-vdW-DF2": [7.5, 8.5, 9.2], "r²SCAN+rVV10": [6.9, 7.9, 8.7], "optB88-vdW": [7.2, 8.2, 8.9], "RPBE": [6.6, 7.7, 8.5], "range": [0.9, 0.8, 0.7], "range_without_RPBE": [0.6, 0.6, 0.5]}}, "backward": {"rev-vdW-DF2_zero_point_change_to_the_top_eV": -0.05, "rev-vdW-DF2_prefactor_over_the_top_at_300_°C_per_s": "1.3e+13", "log10_rate_constant_per_s": {"rev-vdW-DF2": [9.4, 10.1, 10.6], "r²SCAN+rVV10": [8.8, 9.7, 10.2], "optB88-vdW": [9.4, 10.1, 10.6], "RPBE": [10.5, 11.0, 11.3], "range": [1.7, 1.3, 1.1], "range_without_RPBE": [0.6, 0.4, 0.4]}}}, "in_rev-vdW-DF2": {"apart": {"CH2*": "C to 2 Al and 1 Ti", "CH*": "C to 3 Al and 1 Ti", "H*": "H to 2 Al and 1 Ti"}, "along_the_path": {"before": {"eV_against_the_top_on_the_structures_mesh": -0.65, "parting_C1–H3_Å": 1.13, "bonded": "C to 2 Al and 1 Ti"}, "top": {"eV_against_the_top_on_the_structures_mesh": 0.0, "parting_C1–H3_Å": 1.67, "bonded": "C to 2 Al and 1 Ti; H to 1 Al and 1 Ti"}, "after": {"eV_against_the_top_on_the_structures_mesh": -0.27, "parting_C1–H3_Å": 2.49, "bonded": "C to 2 Al and 1 Ti; H to 2 Al and 1 Ti"}}, "at_the_top": {"bonds_to_the_slab_Å": {"C1–Al(s)": [1.98, 2.0], "C1–Ti(s)": [2.16], "H3–Ti(s)": [1.82], "H3–Al(s)": [1.95]}, "own_bonds_Å": {"C1–H2": 1.1}, "bader_charge_e": -2.13, "bader_charges_e": {"C1": -1.71, "H2": 0.04, "H3": -0.46}, "work_function_eV": {"clean": 4.3, "with_it": 4.18}, "d_band_centre_of_the_bonded_atoms_when_clean_eV": 1.23, "largest_move_of_a_slab_atom_Å": 0.27, "wavenumbers_cm-1": "851i 337 348 479 519 648 866 1429 2997", "structure_Å": "C1 0.00 0.00 0.77; H2 -0.01 0.20 1.85; H3 0.48 1.59 0.58; Ti(s) -0.05 1.09 -1.09; Al(s) -1.50 -1.14 0.10; Al(s) 1.41 -1.23 0.12; Al(s) 1.28 3.27 -0.01"}}, "run_times": ["a search for a fragment's poses with the learned potential PET-MAD (87 atoms): 154 s on 16 vCPUs (AMD EPYC).", "a search for a step's saddles with the learned potential PET-MAD (87 atoms): 711 s on 16 vCPUs (AMD EPYC).", "rev-vdW-DF2 search for a saddle and its ends in our DFT code, with the learned potential PET-MAD choosing the steps (87 atoms): 489 s on 16 vCPUs (AMD EPYC).", "rev-vdW-DF2 relaxation of a slab in our DFT code (84 atoms): 22 s on 16 vCPUs (AMD EPYC).", "rev-vdW-DF2 single point on a slab in our DFT code, with a search for lower electronic states, 3 runs (84 to 87 atoms): 23 to 285 s each on 16 vCPUs (AMD EPYC).", "r²SCAN+rVV10 single point on a slab in our DFT code, with a search for lower electronic states, 2 runs (84 to 87 atoms): 108 to 110 s each on 16 vCPUs (AMD EPYC).", "optB88-vdW single point on a slab in our DFT code, with a search for lower electronic states, 2 runs (84 to 87 atoms): 39 to 43 s each on 16 vCPUs (AMD EPYC).", "RPBE single point on a slab in our DFT code, with a search for lower electronic states, 2 runs (84 to 87 atoms): 31 to 36 s each on 16 vCPUs (AMD EPYC).", "searches for saddles and their ends with a learned potential, and not DFT (87 atoms): 13 s on one shared H100.", "rev-vdW-DF2 force constants of an adsorbate by finite differences in our DFT code (87 atoms): 169 s on 16 vCPUs (AMD EPYC)."]}